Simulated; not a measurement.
{"series": "Oxygen vacancies in whole cells of amorphous In–Ga–Zn oxides in which Zn is 2/3 of the cations", "what_changes": "how much of the rest is Ga, in place of In, and the rate of cooling where the members' names differ in it", "about": "These values are gathered from the members' own records, and the series may have further members that aren't given here. A pair of members is compared in the methods that have both. The methods disagree on it if two put it in opposite orders, each by more than any stated margin, and it's otherwise too close to tell if one is within that margin. Signs are counted likewise. A percentage is null where the mean size is within the margin. Agreement between methods doesn't show that they're right.", "quantities": [{"quantity": "the mean over cells of the level (+2/0) between a cell's lowest forms, from the conduction edge, in eV", "methods_and_checks": ["Plane-wave PAW DFT, in periodic amorphous cells of about 72 metal atoms that a learned potential quenched and r²SCAN relaxed. r²SCAN found the structures, and the hybrids are single points there. DD-PBE0 has 1/ε∞ of exact exchange, and HISS is a double range-separated hybrid. \"HSE06, relaxed\" is no single point, but has each structure converged again in HSE06. The hybrids ran only at each cell's weightiest sites and saddles, of which there are mostly 10 to 25. The ionised vacancy's lowest site is the lowest of a search with a short anneal, net of any lasting gain that was found in the glass, and without changes that span the cell, which can lie lower. A neutral form counts only if it keeps its electrons, though one that gives them to the conduction band may lie lower. The methods share their cells, so they can agree on a difference that is only the cells' scatter, and the margin is only about one standard error of a difference. A formation energy has the Fermi level at the same method's conduction edge, with the atoms at rest, counts O from ½O₂ and H from ½H₂, and has Kumagai and Oba's correction for a charge's images, as the mean over the cell's converged structures at that charge. The level is the Fermi level at which the lowest forms that were found at the two charges tie, wherever they lie in the cell. It's counted from that edge, so one in the gap is negative. We found no measured thermodynamic level or formation energy of this defect in an amorphous film, so those and their trends with composition are unchecked. In crystalline ZnO, each method makes the vacancy deep, with no stable +1 charge, as is observed. Its filled level's depth there was 32% (1.0 eV) less than its absorption peak's energy in HSE06, which misses our bar of 0.8 eV, and 9 to 11% less in DD-PBE0 and HISS. With no bar set, 53 neutral vacancies' filled levels in amorphous InGaZnO₄ were compared with the mean optical depths of states in two sorts of transistor, which were put down to vacancies only by comparison with DFT. On average HSE06's were 17 and 31% too shallow, DD-PBE0's 36 and 13% too deep, and HISS's within 15%. HSE06's gap of amorphous InGaZnO₄ is 21% under measured ones, and DD-PBE0's and HISS's are 8 to 9% over."], "members": [{"member": "In:Ga:Zn = 1:0:2, cooled at 10 K/ps", "note": "7 cells have it, and the standard error is about 0.05. In 1 of those cells it rests on a trap that is shallow in r²SCAN, and half or more of such forms ionised in a larger cell.", "r²SCAN": 0.65, "HSE06": 0.43, "DD-PBE0": 0.13, "HISS": 0.15, "HSE06, relaxed": 0.41}, {"member": "In:Ga:Zn = 1:1:4, cooled at 10 K/ps", "note": "6 cells have it, and the standard error is about 0.07.", "r²SCAN": 0.34, "HSE06": 0.14, "DD-PBE0": -0.24, "HISS": -0.11, "HSE06, relaxed": 0.11}, {"member": "In:Ga:Zn = 0:1:2, cooled at 30 K/ps", "note": "7 cells have it, and the standard error is about 0.07.", "r²SCAN": 0.08, "HSE06": -0.14, "DD-PBE0": -0.62, "HISS": -0.42, "HSE06, relaxed": -0.16}], "agreement": {"margin": 0.1, "all methods": {"on_each_member's_sign": {"agree": 1, "disagree": 1, "too_close_to_tell": 1}, "on_each_pair's_order": {"agree": 3, "disagree": 0}}, "HSE06 against r²SCAN": {"on_each_member's_sign": {"agree": 2, "disagree": 0, "too_close_to_tell": 1}, "on_each_pair's_order": {"agree": 3, "disagree": 0}, "mean_difference": -0.213, "mean_absolute_difference_as_percent_of_the_mean_size": 59.8, "mean_absolute_difference_in_changes_between_members_as_percent_of_their_mean_size": 3.5}, "DD-PBE0 against r²SCAN": {"on_each_member's_sign": {"agree": 1, "disagree": 1, "too_close_to_tell": 1}, "on_each_pair's_order": {"agree": 3, "disagree": 0}, "mean_difference": -0.6, "mean_absolute_difference_as_percent_of_the_mean_size": 168.2, "mean_absolute_difference_in_changes_between_members_as_percent_of_their_mean_size": 31.6}, "HISS against r²SCAN": {"on_each_member's_sign": {"agree": 1, "disagree": 1, "too_close_to_tell": 1}, "on_each_pair's_order": {"agree": 3, "disagree": 0}, "mean_difference": -0.483, "mean_absolute_difference_as_percent_of_the_mean_size": 135.5, "mean_absolute_difference_in_changes_between_members_as_percent_of_their_mean_size": 8.8}, "HSE06, relaxed against r²SCAN": {"on_each_member's_sign": {"agree": 2, "disagree": 0, "too_close_to_tell": 1}, "on_each_pair's_order": {"agree": 3, "disagree": 0}, "mean_difference": -0.237, "mean_absolute_difference_as_percent_of_the_mean_size": 66.4, "mean_absolute_difference_in_changes_between_members_as_percent_of_their_mean_size": 1.8}}}, {"quantity": "the mean over cells of a cell's lowest formation energy at charge +2, with the Fermi level at the conduction edge, in eV", "methods_and_checks": ["Plane-wave PAW DFT, in periodic amorphous cells of about 72 metal atoms that a learned potential quenched and r²SCAN relaxed. r²SCAN found the structures, and the hybrids are single points there. DD-PBE0 has 1/ε∞ of exact exchange, and HISS is a double range-separated hybrid. \"HSE06, relaxed\" is no single point, but has each structure converged again in HSE06. The hybrids ran only at each cell's weightiest sites and saddles, of which there are mostly 10 to 25. The ionised vacancy's lowest site is the lowest of a search with a short anneal, net of any lasting gain that was found in the glass, and without changes that span the cell, which can lie lower. A neutral form counts only if it keeps its electrons, though one that gives them to the conduction band may lie lower. The methods share their cells, so they can agree on a difference that is only the cells' scatter, and the margin is only about one standard error of a difference. A formation energy has the Fermi level at the same method's conduction edge, with the atoms at rest, counts O from ½O₂ and H from ½H₂, and has Kumagai and Oba's correction for a charge's images, as the mean over the cell's converged structures at that charge. The level is the Fermi level at which the lowest forms that were found at the two charges tie, wherever they lie in the cell. It's counted from that edge, so one in the gap is negative. We found no measured thermodynamic level or formation energy of this defect in an amorphous film, so those and their trends with composition are unchecked. In crystalline ZnO, each method makes the vacancy deep, with no stable +1 charge, as is observed. Its filled level's depth there was 32% (1.0 eV) less than its absorption peak's energy in HSE06, which misses our bar of 0.8 eV, and 9 to 11% less in DD-PBE0 and HISS. With no bar set, 53 neutral vacancies' filled levels in amorphous InGaZnO₄ were compared with the mean optical depths of states in two sorts of transistor, which were put down to vacancies only by comparison with DFT. On average HSE06's were 17 and 31% too shallow, DD-PBE0's 36 and 13% too deep, and HISS's within 15%. HSE06's gap of amorphous InGaZnO₄ is 21% under measured ones, and DD-PBE0's and HISS's are 8 to 9% over."], "members": [{"member": "In:Ga:Zn = 1:0:2, cooled at 10 K/ps", "note": "7 cells have it, and the standard error is about 0.09.", "r²SCAN": 1.42, "HSE06": 1.55, "DD-PBE0": 2.16, "HISS": 2.44, "HSE06, relaxed": 1.6}, {"member": "In:Ga:Zn = 1:1:4, cooled at 10 K/ps", "note": "6 cells have it, and the standard error is about 0.08.", "r²SCAN": 2.07, "HSE06": 2.24, "DD-PBE0": 3.04, "HISS": 3.09, "HSE06, relaxed": 2.28}, {"member": "In:Ga:Zn = 0:1:2, cooled at 30 K/ps", "note": "7 cells have it, and the standard error is about 0.12.", "r²SCAN": 2.81, "HSE06": 3.1, "DD-PBE0": 4.16, "HISS": 4.03, "HSE06, relaxed": 3.13}], "agreement": {"margin": 0.17, "all methods": {"on_each_member's_sign": {"agree": 3, "disagree": 0}, "on_each_pair's_order": {"agree": 3, "disagree": 0}}, "HSE06 against r²SCAN": {"on_each_member's_sign": {"agree": 3, "disagree": 0}, "on_each_pair's_order": {"agree": 3, "disagree": 0}, "mean_difference": 0.197, "mean_absolute_difference_as_percent_of_the_mean_size": 9.4, "mean_absolute_difference_in_changes_between_members_as_percent_of_their_mean_size": 11.5}, "DD-PBE0 against r²SCAN": {"on_each_member's_sign": {"agree": 3, "disagree": 0}, "on_each_pair's_order": {"agree": 3, "disagree": 0}, "mean_difference": 1.02, "mean_absolute_difference_as_percent_of_the_mean_size": 48.6, "mean_absolute_difference_in_changes_between_members_as_percent_of_their_mean_size": 43.9}, "HISS against r²SCAN": {"on_each_member's_sign": {"agree": 3, "disagree": 0}, "on_each_pair's_order": {"agree": 3, "disagree": 0}, "mean_difference": 1.09, "mean_absolute_difference_as_percent_of_the_mean_size": 51.7, "mean_absolute_difference_in_changes_between_members_as_percent_of_their_mean_size": 14.4}, "HSE06, relaxed against r²SCAN": {"on_each_member's_sign": {"agree": 3, "disagree": 0}, "on_each_pair's_order": {"agree": 3, "disagree": 0}, "mean_difference": 0.237, "mean_absolute_difference_as_percent_of_the_mean_size": 11.3, "mean_absolute_difference_in_changes_between_members_as_percent_of_their_mean_size": 10.1}}}, {"quantity": "the mean over cells of a cell's lowest formation energy at charge 0, with the Fermi level at the conduction edge, in eV", "methods_and_checks": ["Plane-wave PAW DFT, in periodic amorphous cells of about 72 metal atoms that a learned potential quenched and r²SCAN relaxed. r²SCAN found the structures, and the hybrids are single points there. DD-PBE0 has 1/ε∞ of exact exchange, and HISS is a double range-separated hybrid. \"HSE06, relaxed\" is no single point, but has each structure converged again in HSE06. The hybrids ran only at each cell's weightiest sites and saddles, of which there are mostly 10 to 25. The ionised vacancy's lowest site is the lowest of a search with a short anneal, net of any lasting gain that was found in the glass, and without changes that span the cell, which can lie lower. A neutral form counts only if it keeps its electrons, though one that gives them to the conduction band may lie lower. The methods share their cells, so they can agree on a difference that is only the cells' scatter, and the margin is only about one standard error of a difference. A formation energy has the Fermi level at the same method's conduction edge, with the atoms at rest, counts O from ½O₂ and H from ½H₂, and has Kumagai and Oba's correction for a charge's images, as the mean over the cell's converged structures at that charge. The level is the Fermi level at which the lowest forms that were found at the two charges tie, wherever they lie in the cell. It's counted from that edge, so one in the gap is negative. We found no measured thermodynamic level or formation energy of this defect in an amorphous film, so those and their trends with composition are unchecked. In crystalline ZnO, each method makes the vacancy deep, with no stable +1 charge, as is observed. Its filled level's depth there was 32% (1.0 eV) less than its absorption peak's energy in HSE06, which misses our bar of 0.8 eV, and 9 to 11% less in DD-PBE0 and HISS. With no bar set, 53 neutral vacancies' filled levels in amorphous InGaZnO₄ were compared with the mean optical depths of states in two sorts of transistor, which were put down to vacancies only by comparison with DFT. On average HSE06's were 17 and 31% too shallow, DD-PBE0's 36 and 13% too deep, and HISS's within 15%. HSE06's gap of amorphous InGaZnO₄ is 21% under measured ones, and DD-PBE0's and HISS's are 8 to 9% over."], "members": [{"member": "In:Ga:Zn = 1:0:2, cooled at 10 K/ps", "note": "7 cells have it, and the standard error is about 0.10.", "r²SCAN": 2.72, "HSE06": 2.41, "DD-PBE0": 2.43, "HISS": 2.73, "HSE06, relaxed": 2.41}, {"member": "In:Ga:Zn = 1:1:4, cooled at 10 K/ps", "note": "6 cells have it, and the standard error is about 0.08.", "r²SCAN": 2.74, "HSE06": 2.51, "DD-PBE0": 2.55, "HISS": 2.86, "HSE06, relaxed": 2.51}, {"member": "In:Ga:Zn = 0:1:2, cooled at 30 K/ps", "note": "7 cells have it, and the standard error is about 0.04.", "r²SCAN": 2.96, "HSE06": 2.82, "DD-PBE0": 2.93, "HISS": 3.2, "HSE06, relaxed": 2.82}], "agreement": {"margin": 0.15, "all methods": {"on_each_member's_sign": {"agree": 3, "disagree": 0}, "on_each_pair's_order": {"agree": 2, "disagree": 0, "too_close_to_tell": 1}}, "HSE06 against r²SCAN": {"on_each_member's_sign": {"agree": 3, "disagree": 0}, "on_each_pair's_order": {"agree": 2, "disagree": 0, "too_close_to_tell": 1}, "mean_difference": -0.227, "mean_absolute_difference_as_percent_of_the_mean_size": 8.1, "mean_absolute_difference_in_changes_between_members_as_percent_of_their_mean_size": 70.8}, "DD-PBE0 against r²SCAN": {"on_each_member's_sign": {"agree": 3, "disagree": 0}, "on_each_pair's_order": {"agree": 2, "disagree": 0, "too_close_to_tell": 1}, "mean_difference": -0.17, "mean_absolute_difference_as_percent_of_the_mean_size": 6.1, "mean_absolute_difference_in_changes_between_members_as_percent_of_their_mean_size": 108.3}, "HISS against r²SCAN": {"on_each_member's_sign": {"agree": 3, "disagree": 0}, "on_each_pair's_order": {"agree": 2, "disagree": 0, "too_close_to_tell": 1}, "mean_difference": 0.123, "mean_absolute_difference_as_percent_of_the_mean_size": 4.4, "mean_absolute_difference_in_changes_between_members_as_percent_of_their_mean_size": 95.8}, "HSE06, relaxed against r²SCAN": {"on_each_member's_sign": {"agree": 3, "disagree": 0}, "on_each_pair's_order": {"agree": 2, "disagree": 0, "too_close_to_tell": 1}, "mean_difference": -0.227, "mean_absolute_difference_as_percent_of_the_mean_size": 8.1, "mean_absolute_difference_in_changes_between_members_as_percent_of_their_mean_size": 70.8}}}, {"quantity": "the mean over cells of the long-range barrier at charge +2, in eV", "methods_and_checks": ["Plane-wave PAW DFT, in periodic amorphous cells of about 72 metal atoms that a learned potential quenched and r²SCAN relaxed. r²SCAN found the structures, and the hybrids are single points there. DD-PBE0 has 1/ε∞ of exact exchange, and HISS is a double range-separated hybrid. \"HSE06, relaxed\" is no single point, but has each structure converged again in HSE06. The hybrids ran only at each cell's weightiest sites and saddles, of which there are mostly 10 to 25. The ionised vacancy's lowest site is the lowest of a search with a short anneal, net of any lasting gain that was found in the glass, and without changes that span the cell, which can lie lower. A neutral form counts only if it keeps its electrons, though one that gives them to the conduction band may lie lower. The methods share their cells, so they can agree on a difference that is only the cells' scatter, and the margin is only about one standard error of a difference. D is the diffusivity of one defect of charge +2 on a cell's network of hops, and the barrier is that of the lowest way across it. D is the vacancy's, as the net flow of O that it carries, and not a tracer's. D at the edge is for the Fermi level at the conduction edge, if the ionised vacancy freely becomes the cell's lowest neutral one, which is assumed not to move. That one's hops would raise it, and a lower neutral form would lower it. It leaves out the charge +1, and the change in vibrations between those two. We found no measured barrier or rate that is known to be this defect's, so these values are unchecked. Models of films' anneals and transistors' drift that were built on like calculations have missed their tests against measurements."], "members": [{"member": "In:Ga:Zn = 1:0:2, cooled at 10 K/ps", "note": "7 cells have it, and the standard error is about 0.06.", "r²SCAN": 1.25, "HSE06": 1.29, "DD-PBE0": 1.29, "HISS": 1.42, "HSE06, relaxed": 1.29}, {"member": "In:Ga:Zn = 1:1:4, cooled at 10 K/ps", "note": "6 cells have it, and the standard error is about 0.06.", "r²SCAN": 1.41, "HSE06": 1.55, "DD-PBE0": 1.58, "HISS": 1.76, "HSE06, relaxed": 1.55}, {"member": "In:Ga:Zn = 0:1:2, cooled at 30 K/ps", "note": "7 cells have it, and the standard error is about 0.10.", "r²SCAN": 1.47, "HSE06": 1.55, "DD-PBE0": 1.57, "HISS": 1.64, "HSE06, relaxed": 1.55}], "agreement": {"margin": 0.14, "all methods": {"on_each_member's_sign": {"agree": 3, "disagree": 0}, "on_each_pair's_order": {"agree": 2, "disagree": 0, "too_close_to_tell": 1}}, "HSE06 against r²SCAN": {"on_each_member's_sign": {"agree": 3, "disagree": 0}, "on_each_pair's_order": {"agree": 2, "disagree": 0, "too_close_to_tell": 1}, "mean_difference": 0.0867, "mean_absolute_difference_as_percent_of_the_mean_size": 6.3, "mean_absolute_difference_in_changes_between_members_as_percent_of_their_mean_size": 45.5}, "DD-PBE0 against r²SCAN": {"on_each_member's_sign": {"agree": 3, "disagree": 0}, "on_each_pair's_order": {"agree": 2, "disagree": 0, "too_close_to_tell": 1}, "mean_difference": 0.103, "mean_absolute_difference_as_percent_of_the_mean_size": 7.5, "mean_absolute_difference_in_changes_between_members_as_percent_of_their_mean_size": 59.1}, "HISS against r²SCAN": {"on_each_member's_sign": {"agree": 3, "disagree": 0}, "on_each_pair's_order": {"agree": 2, "disagree": 0, "too_close_to_tell": 1}, "mean_difference": 0.23, "mean_absolute_difference_as_percent_of_the_mean_size": 16.7, "mean_absolute_difference_in_changes_between_members_as_percent_of_their_mean_size": 81.8}, "HSE06, relaxed against r²SCAN": {"on_each_member's_sign": {"agree": 3, "disagree": 0}, "on_each_pair's_order": {"agree": 2, "disagree": 0, "too_close_to_tell": 1}, "mean_difference": 0.0867, "mean_absolute_difference_as_percent_of_the_mean_size": 6.3, "mean_absolute_difference_in_changes_between_members_as_percent_of_their_mean_size": 45.5}}}, {"quantity": "the mean over cells of the formation energy at charge +2 at the top of the lowest way of hops across a cell, with the Fermi level at the conduction edge, in eV", "methods_and_checks": ["Plane-wave PAW DFT, in periodic amorphous cells of about 72 metal atoms that a learned potential quenched and r²SCAN relaxed. r²SCAN found the structures, and the hybrids are single points there. DD-PBE0 has 1/ε∞ of exact exchange, and HISS is a double range-separated hybrid. \"HSE06, relaxed\" is no single point, but has each structure converged again in HSE06. The hybrids ran only at each cell's weightiest sites and saddles, of which there are mostly 10 to 25. The ionised vacancy's lowest site is the lowest of a search with a short anneal, net of any lasting gain that was found in the glass, and without changes that span the cell, which can lie lower. A neutral form counts only if it keeps its electrons, though one that gives them to the conduction band may lie lower. The methods share their cells, so they can agree on a difference that is only the cells' scatter, and the margin is only about one standard error of a difference. A formation energy has the Fermi level at the same method's conduction edge, with the atoms at rest, counts O from ½O₂ and H from ½H₂, and has Kumagai and Oba's correction for a charge's images, as the mean over the cell's converged structures at that charge. The level is the Fermi level at which the lowest forms that were found at the two charges tie, wherever they lie in the cell. It's counted from that edge, so one in the gap is negative. We found no measured barrier or rate that is known to be this defect's, so these values are unchecked. Models of films' anneals and transistors' drift that were built on like calculations have missed their tests against measurements."], "members": [{"member": "In:Ga:Zn = 1:0:2, cooled at 10 K/ps", "note": "7 cells have it, and the standard error is about 0.12.", "r²SCAN": 2.67, "HSE06": 2.84, "DD-PBE0": 3.45, "HISS": 3.86, "HSE06, relaxed": 2.88}, {"member": "In:Ga:Zn = 1:1:4, cooled at 10 K/ps", "note": "6 cells have it, and the standard error is about 0.07.", "r²SCAN": 3.49, "HSE06": 3.79, "DD-PBE0": 4.61, "HISS": 4.84, "HSE06, relaxed": 3.84}, {"member": "In:Ga:Zn = 0:1:2, cooled at 30 K/ps", "note": "7 cells have it, and the standard error is about 0.07.", "r²SCAN": 4.28, "HSE06": 4.65, "DD-PBE0": 5.73, "HISS": 5.67, "HSE06, relaxed": 4.68}], "agreement": {"margin": 0.17, "all methods": {"on_each_member's_sign": {"agree": 3, "disagree": 0}, "on_each_pair's_order": {"agree": 3, "disagree": 0}}, "HSE06 against r²SCAN": {"on_each_member's_sign": {"agree": 3, "disagree": 0}, "on_each_pair's_order": {"agree": 3, "disagree": 0}, "mean_difference": 0.28, "mean_absolute_difference_as_percent_of_the_mean_size": 8.0, "mean_absolute_difference_in_changes_between_members_as_percent_of_their_mean_size": 12.4}, "DD-PBE0 against r²SCAN": {"on_each_member's_sign": {"agree": 3, "disagree": 0}, "on_each_pair's_order": {"agree": 3, "disagree": 0}, "mean_difference": 1.12, "mean_absolute_difference_as_percent_of_the_mean_size": 32.1, "mean_absolute_difference_in_changes_between_members_as_percent_of_their_mean_size": 41.6}, "HISS against r²SCAN": {"on_each_member's_sign": {"agree": 3, "disagree": 0}, "on_each_pair's_order": {"agree": 3, "disagree": 0}, "mean_difference": 1.31, "mean_absolute_difference_as_percent_of_the_mean_size": 37.6, "mean_absolute_difference_in_changes_between_members_as_percent_of_their_mean_size": 12.4}, "HSE06, relaxed against r²SCAN": {"on_each_member's_sign": {"agree": 3, "disagree": 0}, "on_each_pair's_order": {"agree": 3, "disagree": 0}, "mean_difference": 0.32, "mean_absolute_difference_as_percent_of_the_mean_size": 9.2, "mean_absolute_difference_in_changes_between_members_as_percent_of_their_mean_size": 11.8}}}, {"quantity": "the mean over cells of log10 of D, in cm²/s, at 300 °C", "methods_and_checks": ["Plane-wave PAW DFT, in periodic amorphous cells of about 72 metal atoms that a learned potential quenched and r²SCAN relaxed. r²SCAN found the structures, and the hybrids are single points there. DD-PBE0 has 1/ε∞ of exact exchange, and HISS is a double range-separated hybrid. \"HSE06, relaxed\" is no single point, but has each structure converged again in HSE06. The hybrids ran only at each cell's weightiest sites and saddles, of which there are mostly 10 to 25. The ionised vacancy's lowest site is the lowest of a search with a short anneal, net of any lasting gain that was found in the glass, and without changes that span the cell, which can lie lower. A neutral form counts only if it keeps its electrons, though one that gives them to the conduction band may lie lower. The methods share their cells, so they can agree on a difference that is only the cells' scatter, and the margin is only about one standard error of a difference. D is the diffusivity of one defect of charge +2 on a cell's network of hops, and the barrier is that of the lowest way across it. D is the vacancy's, as the net flow of O that it carries, and not a tracer's. D at the edge is for the Fermi level at the conduction edge, if the ionised vacancy freely becomes the cell's lowest neutral one, which is assumed not to move. That one's hops would raise it, and a lower neutral form would lower it. It leaves out the charge +1, and the change in vibrations between those two. We found no measured barrier or rate that is known to be this defect's, so these values are unchecked. Models of films' anneals and transistors' drift that were built on like calculations have missed their tests against measurements."], "members": [{"member": "In:Ga:Zn = 1:0:2, cooled at 10 K/ps", "note": "7 cells have it, and the standard error is about 0.4.", "r²SCAN": -11.9, "HSE06": -12.1, "DD-PBE0": -12.1, "HISS": -12.9, "HSE06, relaxed": -12.0}, {"member": "In:Ga:Zn = 1:1:4, cooled at 10 K/ps", "note": "6 cells have it, and the standard error is about 0.7.", "r²SCAN": -13.3, "HSE06": -14.5, "DD-PBE0": -14.7, "HSE06, relaxed": -14.4}, {"member": "In:Ga:Zn = 0:1:2, cooled at 30 K/ps", "note": "7 cells have it, and the standard error is about 1.0.", "r²SCAN": -13.7, "HSE06": -14.3, "DD-PBE0": -14.6, "HISS": -15.1, "HSE06, relaxed": -14.3}]}, {"quantity": "the mean over cells of log10 of D at the edge, in cm²/s, at 300 °C", "methods_and_checks": ["Plane-wave PAW DFT, in periodic amorphous cells of about 72 metal atoms that a learned potential quenched and r²SCAN relaxed. r²SCAN found the structures, and the hybrids are single points there. DD-PBE0 has 1/ε∞ of exact exchange, and HISS is a double range-separated hybrid. \"HSE06, relaxed\" is no single point, but has each structure converged again in HSE06. The hybrids ran only at each cell's weightiest sites and saddles, of which there are mostly 10 to 25. The ionised vacancy's lowest site is the lowest of a search with a short anneal, net of any lasting gain that was found in the glass, and without changes that span the cell, which can lie lower. A neutral form counts only if it keeps its electrons, though one that gives them to the conduction band may lie lower. The methods share their cells, so they can agree on a difference that is only the cells' scatter, and the margin is only about one standard error of a difference. D is the diffusivity of one defect of charge +2 on a cell's network of hops, and the barrier is that of the lowest way across it. D is the vacancy's, as the net flow of O that it carries, and not a tracer's. D at the edge is for the Fermi level at the conduction edge, if the ionised vacancy freely becomes the cell's lowest neutral one, which is assumed not to move. That one's hops would raise it, and a lower neutral form would lower it. It leaves out the charge +1, and the change in vibrations between those two. We found no measured barrier or rate that is known to be this defect's, so these values are unchecked. Models of films' anneals and transistors' drift that were built on like calculations have missed their tests against measurements."], "members": [{"member": "In:Ga:Zn = 1:0:2, cooled at 10 K/ps", "note": "7 cells have it, and the standard error is about 0.5.", "r²SCAN": -11.9, "HSE06": -12.1, "DD-PBE0": -12.1, "HISS": -13.2, "HSE06, relaxed": -12.0}, {"member": "In:Ga:Zn = 1:1:4, cooled at 10 K/ps", "note": "6 cells have it, and the standard error is about 0.8.", "r²SCAN": -13.3, "HSE06": -14.5, "HSE06, relaxed": -14.5}, {"member": "In:Ga:Zn = 0:1:2, cooled at 30 K/ps", "note": "7 cells have it, and the standard error is about 0.7.", "r²SCAN": -14.2}]}]}